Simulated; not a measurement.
{"title": "Selective deposition: MoOCl₄ [tetrachlorooxomolybdenum] on a layer of the inhibitor EtOH [ethanol] on bare Mo(110)", "layer": {"each_molecule_binds_by": "EtOH → C₂H₅O* + ½ H₂", "molecules_in_the_full_cell": 9, "molecules_per_nm2": 5.9, "note": "The layer is taken as given here, whether or not it would form and last at a process's temperature."}, "notation": "A star marks what is bound to the surface, and an inhibitor's group is written as its formula in square brackets.", "series": [{"series": "Selective deposition: MoOCl₄ [tetrachlorooxomolybdenum] on a layer of EtOH [ethanol] on each surface", "what_changes": "the surface"}, {"series": "Selective deposition: each precursor on a layer of EtOH [ethanol] on bare Mo(110)", "what_changes": "the precursor"}, {"series": "Selective deposition: MoOCl₄ [tetrachlorooxomolybdenum] on a layer of each inhibitor on bare Mo(110)", "what_changes": "the inhibitor"}], "method": {"slab": "The slab was cut from the bulk crystal, with 4 atomic layers. The lowest 2 are held at the bulk's places. Its pattern was then repeated in a wider cell. Learned potentials proposed the layer's packing. For this record DFT relaxed all but the 44 held atoms of the slab's 160 (Mo₈₈C₁₈H₄₅O₉), in a periodic cell of 12.96 by 13.34 Å at 117° (1.54 nm²) that is 27.5 Å high. Those atoms and that height are the full layer's.", "dft": "Plane-wave PAW DFT, with a cutoff of 540 eV (around which the plane waves fade out), a 2×2 mesh of k-points shifted from Γ by 0.5 and 0.5 of a step, Gaussian smearing of 0.2 eV and a dipole correction. Each gas is one molecule in a box, at the same cutoff. Structures were converged on r²SCAN+rVV10's own forces, to 0.05 eV/Å, or at worst 0.1, unless a doubt says otherwise, by our optimiser, in which a learned potential only chooses the next point. Each energy is then a single point with a search for lower electronic states, magnetic ones included. The values in optB88-vdW and rev-vdW-DF2 are such single points on r²SCAN+rVV10's structures, and not those methods' own minima or saddles.", "search": "The structures were proposed by the potential PET-MAD (PET-MAD-S 1.6, learned from r²SCAN without spin), with D3(BJ) added. For binding, the whole precursor was dropped on the layer from up to 32 starts, and the lowest were briefly annealed with the layer. A reaction's own start counts as bound too, unless the potential's way in to it has a hump that would hinder it. A lower start behind such a hump is noted, or listed as a reaction if it binds by over 1.8 eV. Each search's energies count from the lowest, in DFT, of a few forms of the layer alone, among them any lower one that it had itself made. These reactions were searched, unless a note says otherwise: the sort that is fastest on the clean face and up to two others, at the roomiest places that the layer leaves, and the likeliest of a few sorts of attack on the inhibitor. For each, the precursor was lowered into the layer from up to 32 starts, held with its bonds half made, and annealed. The lowest structures were climbed to saddles, or scanned along those bonds. Where the top was low, the precursor was also drawn back out by stages, to look for a higher point on its way in. DFT then converged the best path's top and its products, but didn't follow the path between them. A saddle has a negative curvature in DFT along the reacting bonds, and may have soft unstable motions besides. Where none was reached, the top is a structure that springs held, without the springs' energy, which can lie above or below the true saddle. Where the way in has a top too, the values are for the one whose free energy at 500 K is estimated to be higher, and each rate takes whichever is higher by its own method and temperature. A second learned potential also annealed some of the best structures, and its structure is used where DFT found that clearly lower. A lower pose or path, or another reaction altogether, may exist.", "states": "All of these are r²SCAN+rVV10's, unless a key names another method. An atom's number is its place in the cell, and a bonded neighbour is any atom within about 1.3 times the sum of the covalent radii, which at a saddle can be a mere contact. Energies count from the surface before the step, with any arriving gas far away. Atoms' moments are Hirshfeld's. The dipole is the whole cell's, and is positive where its positive end is on top. The room above a site is the mean distance to the inhibitors' nearest heavy atom from points 1.5, 3 and 4.5 Å above it, each counted up to 6 Å. Positions are those of the precursor and the atoms that hold it, with the vacuum along +z.", "rates": "Rates are by transition-state theory, from each named method's energies on r²SCAN+rVV10's structures, with a value for each temperature. The spread is the range of the methods' logarithms. rev-vdW-DF2 and optB88-vdW are close kin, so their agreement shows little. Gases are ideal, with their translation, rigid rotation, symmetry number and spin. Vibrations from the clean face are r²SCAN+rVV10's harmonic ones for the same sort of state without the inhibitor, so they leave out any entropy that crowding takes. Estimated vibrations come from a rule of ours, which turns a gas's rigid motions into soft vibrations and is fitted to calculated ones, so their prefactors are only typical ones. On 919 calculated states, most of them outside that fit, it misses the free energy's thermal part by 12% on average (about 13-fold in a rate at 280 °C), and by far more with bulky ligands, so it's shifted to match a like calculated state where there is one. Every site is taken to cover 0.2 nm², to match the calculated one, to ignore its neighbours and to trap each molecule that strikes it while it's empty. Desorption follows from that by detailed balance. “At once” marks a constant over kT/h, about 10¹³ s⁻¹, where this theory fails and no spread is given. A reaction's rate is how fast an unreacted site is converted for good, if that were its only reaction. A product can fall back until its by-product leaves, or until a further step uses it up, which is assumed to take a second. Only the time that a site spends unreacted is counted, so a rate can exceed that step's. A reaction with no barrier, whose product lies below the bound molecule, is taken straight from the gas, with no wait as that molecule, so its rate is an upper limit. The rate includes the wait for a molecule, so it can't exceed the collisions, and methods that all reach that limit may still differ on the barrier. Tunnelling, other conformers and a weakly bound molecule's free gliding are left out, so the spread isn't the whole error. These are single steps on an ideal face, and not rates of growth."}, "known_errors": ["This method's transition states missed our check against measurements: r²SCAN+rVV10 put 18 of 19, mostly of small molecules on silicon and metals, lower against the gas than experiments do, and was off by 0.38 eV on average (76% of their mean size, or 3.7 decades in a rate at 250 °C), and rev-vdW-DF2 by 0.30 eV (59%). A second check judged r²SCAN+rVV10's mean errors by pass marks that we fixed beforehand. Its measurements are mostly of small molecules, and its desorptions mostly of weakly bound ones, near 200 K. The 55 free-energy barriers to desorption from metals were 22% off, mostly too high, which passes, but is no better than guessing one value for all (rev-vdW-DF2 was 30% off, mostly too low, and misses). Without Au and Ag r²SCAN+rVV10's error is 32%, which would miss. The 31 on bare oxides and graphite were 18% off, which passes (rev-vdW-DF2 was 29% off, and misses). The 20 prefactors of desorption were 1.5 decades off, mostly too high, which only just passes, but is no better than guessing one value for all. The 16 free-energy barriers to a first reaction on metals were 26% off, mostly too low, which misses (rev-vdW-DF2 was 26% off, mostly too low, and misses). The 14 free-energy barriers to a layer's decomposition on metals were 51% off, mostly too high, which misses, and is no better than guessing one value for all (rev-vdW-DF2 was 50% off, and misses). The worst was four times too high, in a perfect layer that left its fragments no free site, and 3 more layers gave no value. The 10 chances that a precursor reacts at a collision were 4.2 decades off, too high in 8, which misses, and is no better than guessing one value for all (rev-vdW-DF2 was 4.0 decades off, too high in 8, and misses). About half of those references are our estimates from the dose that saturates a face, whereas the calculation is for its best site. The 12 chances that H₂ or CH₄ reacts at a collision with a metal were 1.6 decades off, too high in 12, which passes (rev-vdW-DF2 was 1.0 decades off, too high in 10, and passes). The 43 full layers' densities were 27% off, which misses. On metals the outcome was right for 42 of 43 molecules that react on heating, and 18 of 27 that leave whole, which misses. Another 5 of its slowest cases hadn't ended. No rate was checked for a precursor of Mo, Ru or Hf, on a native oxide, or for any precursor on a layer.", "The layer is one packing in a small periodic cell, on an ideal slab, and a missing molecule repeats in every cell. A real layer has a range of gaps, and boundaries and dirt, and can spread aside to make room. A co-reactant can also change it, as by hydrolysing a silane's remaining ligands. So these numbers don't say whether a real film grows. No barrier in a layer has been checked against a measurement.", "Forty cases on layers were searched again, from another seed and with twice the effort. In r²SCAN+rVV10, 76 bound states moved by 0.06 eV on average (5% of the binding), and three were lower by 0.2 to 0.9 eV. 126 reactions' tops moved by 0.15 eV (13% of their mean distance from the gas's level): 12 were lower by 0.2 to 1.3 eV, and 14 higher by 0.2 to 1.0. So the fastest rate at 250 °C moved over a hundredfold on 17 of 75 faces. Both searches share their potentials and their rules for sites, and can miss the same path.", "Outside the rates, energies are electronic ones, extrapolated to no smearing, with no zero-point, thermal or entropy terms and no spin–orbit coupling. They hold for this slab and coverage, and the slab's size wasn't varied for this case.", "These are calculated steps on ideal slabs, and no forecast of whether or where a film grows, even where the methods agree. A rule that we built on such steps called 22 of 50 published cases of selective deposition rightly (44%), where always saying “no selectivity” gets 25."], "on_the_full_layer": {"the_layer_alone": {"room_above_the_roomiest_site_Å": 2.5, "work_function_eV": 2.42, "dipole_e_Å": 2.06}, "binding": {"doubts": ["Some of these results are doubtful; see the notes after them."], "value": {"quantity": "adsorption energy of the whole precursor, which is negative where it binds", "eV": {"r²SCAN+rVV10": -2.88, "optB88-vdW": -2.67, "rev-vdW-DF2": -2.41}, "agreement": "The slab's 3 methods with dispersion agree on the sign, and span 0.47 eV, or 16% of r²SCAN+rVV10's value."}, "held_by": "the charge that it has traded with the surface, with no bond or hydrogen bond, going by distances", "shortest_distances_Å": {"its Mo to an inhibitor's H": 2.67}, "height_of_its_Mo_above_the_undisturbed_layer's_highest_heavy_atom_Å": 2.5, "bader_charge_of_the_bound_molecule_e": -0.89, "notes_on_the_results": {"doubts": ["The bound precursor is partly or wholly an ion, with no bond to the face or the layer. Such ions repel, so this binding holds only for about one to a cell, and doesn't show that they would fill the sites. No hybrid checked that transfer of charge, which semilocal functionals tend to overstate."]}}, "reactions": [{"sort": "scission of its Mo–Cl bond", "equation": "MoOCl₄ → MoOCl₃* + Cl*", "outcome": "The learned potential found no barrier to the change of bonds, and DFT didn't test that.", "doubts": ["Some of these results are doubtful; see the notes after them."], "values": [{"quantity": "reaction energy with all the products on the surface, from the layer and the gas apart", "eV": {"r²SCAN+rVV10": -3.38, "optB88-vdW": -2.92, "rev-vdW-DF2": -2.71}, "agreement": "The slab's 3 methods with dispersion agree on the sign, and span 0.67 eV, or 20% of r²SCAN+rVV10's value."}], "states": [{"state": "the products on the surface", "energy_eV": -3.38, "lengths_Å": {"Mo161–Cl165": 4.15, "Cl165–Mo88": 2.58}, "height_of_its_Mo_above_the_undisturbed_layer's_highest_heavy_atom_Å": 2.0, "bonded_neighbours_Å": {"Mo88": "O155 2.19, Cl165 2.58, 10 Mo at 2.64 to 3.21", "Mo161": "O162 1.69, Cl164 2.30, Cl163 2.34, Cl166 2.35", "Cl165": "Mo86 2.52, Mo85 2.57, Mo88 2.58"}, "bader_charges_e": {"Mo88": 0.36, "Mo161": 1.95, "Cl165": -0.64}, "moments_muB": {"cell": 1.86, "Mo88": 0.0, "Mo161": 1.5, "Cl165": 0.0}, "work_function_eV": 4.56, "dipole_e_Å": 0.24}], "positions_Å": {"the products on the surface": "Mo85 13.31 2.77 12.71; Mo86 12.99 0.10 12.51; Mo88 10.60 2.04 12.69; Mo161 11.67 1.40 18.67; O162 11.36 2.92 18.00; Cl163 9.95 -0.13 18.28; Cl164 12.14 1.42 20.92; Cl165 12.23 1.34 14.56; Cl166 13.50 0.25 17.75"}, "notes_on_the_results": {"doubts": ["Its product has a MoOCl₃ with no bond to the face or the layer. Whether that would stay wasn't calculated.", "The search moved inhibitors by up to 1.7 Å across the face, and the energies include that. No barrier to those moves was calculated, so the layer may block more than this shows."]}}], "not_searched": ["No further reaction was searched, since in the learned potential the precursor reacts freely with the face itself."], "rates": {"celsius": [250, 400, 550], "gas_pressure_Pa": 10, "log10_collisions_with_a_site_per_second": [4.2, 4.1, 4.1], "the_whole_molecule": {"vibrations": "estimated", "entropy_of_adsorption_J_per_mol_K_at_400_C_and_1_bar": -166, "desorption": {"log10_prefactor_per_second_at_400_C": 16.6, "arrhenius_activation_energy_eV_at_400_C": {"r²SCAN+rVV10": 2.73, "rev-vdW-DF2": 2.26, "optB88-vdW": 2.53}, "log10_rate_constant_per_second": {"r²SCAN+rVV10": [-9.8, -3.9, -0.2], "rev-vdW-DF2": [-5.3, -0.4, 2.7], "optB88-vdW": [-7.8, -2.3, 1.1], "spread": [4.5, 3.5, 2.9]}}, "log10_share_of_sites_taken_if_it_did_not_react": {"r²SCAN+rVV10": [0.0, 0.0, 0.0], "rev-vdW-DF2": [0.0, 0.0, 0.0], "optB88-vdW": [0.0, 0.0, 0.0], "spread": [0.0, 0.0, 0.0]}}, "reactions": [{"equation": "MoOCl₄ → MoOCl₃* + Cl*", "note": "No barrier was found on the path to its product, so its rate is an upper limit.", "vibrations": "from the clean face and estimated", "log10_chance_that_a_colliding_molecule_reacts_before_it_leaves": {"r²SCAN+rVV10": [0.0, 0.0, 0.0], "rev-vdW-DF2": [0.0, 0.0, -1.8], "optB88-vdW": [0.0, 0.0, -0.6], "spread": [0.0, 0.0, 1.8]}, "log10_rate_per_site_per_second": {"r²SCAN+rVV10": [4.2, 4.1, 4.1], "rev-vdW-DF2": [4.2, 4.1, 2.3], "optB88-vdW": [4.2, 4.1, 3.5], "spread": [0.0, 0.0, 1.8]}}]}}, "on_the_layer_with_one_molecule_missing": {"the_layer_alone": {"room_above_the_roomiest_site_Å": 2.9, "work_function_eV": 2.46, "dipole_e_Å": 2.04}, "binding": {"doubts": ["Some of these results are doubtful; see the notes after them."], "value": {"quantity": "adsorption energy of the whole precursor, which is negative where it binds", "eV": {"r²SCAN+rVV10": -2.96, "optB88-vdW": -2.72, "rev-vdW-DF2": -2.43}, "agreement": "The slab's 3 methods with dispersion agree on the sign, and span 0.53 eV, or 18% of r²SCAN+rVV10's value."}, "held_by": "the charge that it has traded with the surface, with no bond or hydrogen bond, going by distances", "shortest_distances_Å": {"its Cl to an inhibitor's H": 2.76}, "height_of_its_Mo_above_the_undisturbed_layer's_highest_heavy_atom_Å": 1.3, "bader_charge_of_the_bound_molecule_e": -0.93, "notes_on_the_results": {"doubts": ["The bound precursor is partly or wholly an ion, with no bond to the face or the layer. Such ions repel, so this binding holds only for about one to a cell, and doesn't show that they would fill the sites. No hybrid checked that transfer of charge, which semilocal functionals tend to overstate.", "The search met a form of the layer that lies 0.16 eV below the one that it was given, and its energies count from that."]}}, "reactions": [{"sort": "scission of its Mo–Cl bond", "equation": "MoOCl₄ → MoOCl₃* + Cl*, where the product has changes beyond this equation (1 more Cl parted from the Mo)", "outcome": "The learned potential found no barrier to the change of bonds, and DFT didn't test that.", "doubts": ["Some of these results are doubtful; see the notes after them."], "values": [{"quantity": "reaction energy with all the products on the surface, from the layer and the gas apart", "eV": {"r²SCAN+rVV10": -4.96, "optB88-vdW": -4.27, "rev-vdW-DF2": -4.24}, "agreement": "The slab's 3 methods with dispersion agree on the sign, and span 0.72 eV, or 15% of r²SCAN+rVV10's value."}], "states": [{"state": "the products on the surface", "energy_eV": -4.96, "lengths_Å": {"Mo153–Cl156": 3.5, "Mo153–Mo71": 2.57, "Cl156–Mo84": 2.54}, "height_of_its_Mo_above_the_undisturbed_layer's_highest_heavy_atom_Å": -1.9, "bonded_neighbours_Å": {"Mo71": "11 Mo at 2.57 to 3.21, Cl156 2.59", "Mo84": "O91 2.21, Cl156 2.54, Cl158 2.58, 10 Mo at 2.75 to 3.22", "Mo153": "O154 2.06, Cl157 2.41, Cl155 2.47, Mo68 2.49, Mo71 2.57, Mo88 2.80, Mo72 3.05", "Cl156": "Mo75 2.41, Mo84 2.54, Mo71 2.59"}, "bader_charges_e": {"Mo71": 0.18, "Mo84": 0.47, "Mo153": 0.99, "Cl156": -0.62}, "moments_muB": {"cell": 0.37, "Mo71": -0.05, "Mo84": 0.01, "Mo153": 0.34, "Cl156": 0.01}, "work_function_eV": 3.59, "dipole_e_Å": 1.06}], "positions_Å": {"the products on the surface": "Mo68 10.35 -0.48 12.65; Mo69 9.70 -3.23 12.76; Mo71 8.04 1.61 12.66; Mo72 7.63 -1.09 12.78; Mo75 5.63 3.72 12.46; Mo79 11.11 4.93 12.51; Mo84 8.33 4.34 12.79; Mo88 10.67 2.16 12.73; Mo153 9.34 0.61 14.64; O154 9.24 -1.39 14.14; Cl155 7.90 1.17 16.57; Cl156 6.86 3.07 14.43; Cl157 10.99 1.40 16.21; Cl158 10.19 3.93 14.53"}, "notes_on_the_results": {"doubts": ["The search met a form of the layer that lies 0.16 eV below the one that it was given, and its energies count from that.", "The search moved inhibitors by up to 1.8 Å across the face, and the energies include that. No barrier to those moves was calculated, so the layer may block more than this shows.", "Bonds that the equation doesn't show have changed in the products on the surface (Mo153–Cl158 parted), and its energy includes that."]}}], "not_searched": ["No further reaction was searched, since in the learned potential the precursor reacts freely with the face itself."], "rates": {"celsius": [250, 400, 550], "gas_pressure_Pa": 10, "log10_collisions_with_a_site_per_second": [4.2, 4.1, 4.1], "the_whole_molecule": {"vibrations": "estimated", "entropy_of_adsorption_J_per_mol_K_at_400_C_and_1_bar": -166, "desorption": {"log10_prefactor_per_second_at_400_C": 16.6, "arrhenius_activation_energy_eV_at_400_C": {"r²SCAN+rVV10": 2.82, "rev-vdW-DF2": 2.28, "optB88-vdW": 2.58}, "log10_rate_constant_per_second": {"r²SCAN+rVV10": [-10.6, -4.5, -0.7], "rev-vdW-DF2": [-5.4, -0.5, 2.6], "optB88-vdW": [-8.3, -2.7, 0.8], "spread": [5.2, 4.0, 3.3]}}, "log10_share_of_sites_taken_if_it_did_not_react": {"r²SCAN+rVV10": [0.0, 0.0, 0.0], "rev-vdW-DF2": [0.0, 0.0, 0.0], "optB88-vdW": [0.0, 0.0, 0.0], "spread": [0.0, 0.0, 0.0]}}, "reactions": [{"equation": "MoOCl₄ → MoOCl₃* + Cl*, where the product has changes beyond this equation (1 more Cl parted from the Mo)", "note": "No barrier was found on the path to its product, so its rate is an upper limit.", "vibrations": "from the clean face and estimated", "log10_chance_that_a_colliding_molecule_reacts_before_it_leaves": {"r²SCAN+rVV10": [0.0, 0.0, 0.0], "rev-vdW-DF2": [0.0, 0.0, 0.0], "optB88-vdW": [0.0, 0.0, 0.0], "spread": [0.0, 0.0, 0.0]}, "log10_rate_per_site_per_second": {"r²SCAN+rVV10": [4.2, 4.1, 4.1], "rev-vdW-DF2": [4.2, 4.1, 4.1], "optB88-vdW": [4.2, 4.1, 4.1], "spread": [0.0, 0.0, 0.0]}}]}}, "run_times": ["annealing of the layer with the learned potential PET-MAD and D3(BJ), 2 runs (152 to 160 atoms): 1,261 to 1,695 s each on 16 vCPUs (AMD EPYC).", "search for the precursor's poses on the layer with the learned potential PET-MAD and D3(BJ), 2 runs (158 to 166 atoms): 453 to 909 s each on 16 vCPUs (AMD EPYC, Intel Xeon).", "search for the precursor's reaction in the layer with the learned potential PET-MAD and D3(BJ), 2 runs (158 to 166 atoms): 3,530 to 3,895 s each on 16 vCPUs (AMD EPYC).", "r²SCAN+rVV10 relaxation of a molecule in the DFT code, with the learned potential PET-MAD choosing the steps (6 atoms): 19 s on 8 vCPUs (AMD EPYC).", "r²SCAN+rVV10 single point of a molecule in the DFT code, with a search for lower electronic states (6 atoms): 23 s on 8 vCPUs (AMD EPYC).", "r²SCAN+rVV10 relaxation, with the learned potential PET-MAD choosing the steps, 12 runs (152 to 166 atoms): 66 to 616 s each on 16 vCPUs (AMD EPYC, Intel Xeon).", "anneals by molecular dynamics, and relaxations with a learned potential, and not DFT, 2 runs (158 to 166 atoms): 148 to 164 s each on one shared H100.", "r²SCAN+rVV10 single point, with a search for lower electronic states, 6 runs (152 to 166 atoms): 1,079 to 8,199 s each on 16 vCPUs (AMD EPYC, Intel Xeon).", "r²SCAN+rVV10 relaxation, with the learned potential PET-MAD choosing the steps, 3 runs (158 to 166 atoms): 546 to 1,025 s each on 32 vCPUs (AMD EPYC, Intel Xeon).", "r²SCAN+rVV10 single point, with a search for lower electronic states, 3 runs (158 to 166 atoms): 679 to 1,507 s each on 32 vCPUs (AMD EPYC, Intel Xeon).", "rev-vdW-DF2 single point, with a search for lower electronic states, 2 runs (152 to 160 atoms): 787 to 1,713 s each on 16 vCPUs (Intel Xeon).", "optB88-vdW single point, with a search for lower electronic states, 2 runs (152 to 160 atoms): 563 to 616 s each on 16 vCPUs (AMD EPYC).", "rev-vdW-DF2 single point of a molecule in the DFT code, with a search for lower electronic states (6 atoms): 56 s on 8 vCPUs (Intel Xeon).", "optB88-vdW single point of a molecule in the DFT code, with a search for lower electronic states (6 atoms): 19 s on 8 vCPUs (AMD EPYC).", "rev-vdW-DF2 single point, with a search for lower electronic states, 4 runs (158 to 166 atoms): 252 to 567 s each on 32 vCPUs (AMD EPYC, Intel Xeon).", "optB88-vdW single point, with a search for lower electronic states, 4 runs (158 to 166 atoms): 207 to 584 s each on 32 vCPUs (AMD EPYC, Intel Xeon)."]}